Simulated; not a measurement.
{"what": "Modifying a surface, as before an etch: added Cl, on bare VN(100)", "coverage": "6 Cl atoms in the cell, which is 9.0 per nm², or 3/4 for each (1×1) cell of the unreconstructed face", "series": "The coverage changes, through 1, 2, 4, 6, 8 and 12 in the cell.", "method": "Plane-wave PAW DFT in our DFT code, with a smooth cutoff centred on 570 eV, a shifted 4×4 mesh, a dipole correction, and Gaussian smearing of 0.2 eV, extrapolated to zero. Slabs and gases were relaxed in r²SCAN+rVV10. RPBE and rev-vdW-DF2 are single points on the r²SCAN+rVV10 structures and lattice, and of those only rev-vdW-DF2 has dispersion. The cell keeps the untreated lattice, so a modified layer can be strained. Energies have no zero-point, thermal or spin–orbit terms, and none is a barrier. Each slab's energy had a search for lower electronic states, spin-polarised ones included. Each gas is the lowest of a few shapes, in each functional's own lowest spin, which needn't be the measured ground state.", "starting_surface": "V₃₂N₃₂, over 67.0 Å². The slab was cut from the bulk crystal, with 4 atomic layers. The lowest 2 are held at the bulk's places.", "search": "Basin hopping with short anneals, on the learned potentials PET-MAD-XS and PET-MAD-S (1.6), which have no spin, tried 5,772 structures, with the added atoms on the surface, in its bonds and beneath it. From the lowest, 400 more were tried on another learned potential. The lowest structures on like materials and with other added elements were also tried here, first on a learned potential. The surface's own atoms could move, but none was added or lost. A structure didn't count if a molecule had come off, if two like added atoms had bonded, if one lay among the held atoms, or if it stood over 6 Å above the starting top. DFT calculated 20 of them and relaxed 6, with PET-MAD-S choosing the optimiser's steps. The lowest in this cell needn't be the real surface's form, nor one that it can reach.", "known_errors": "This surface's values haven't been checked against measurements. On elemental metals, r²SCAN+rVV10 overbound 14 measured adatoms by a mean 12% of their bonds (0.41 eV), and RPBE erred by 5%. Against nine measured enthalpies of reactions among main-group gases, the bare electronic energies were off by a mean 2% (0.16 eV) in r²SCAN+rVV10, 8% in RPBE, 5% in rev-vdW-DF2 and 2% in HSE06. Against four of tungsten's fluorides, which also lack spin–orbit coupling, r²SCAN+rVV10 overbound by a mean 7% (0.9 eV). Removal energies haven't been checked against measurements, and aren't etch rates. They can jump by several eV between coverages, with how well the hole heals. Of about 1,600 whose remaining atoms another calculation also reached, a fifth were over 10% lower with the rest in its lowest known form. RPBE's removal energies can be far below the others'. In one test each on Si, TiN and HfO₂, relaxing the slabs in RPBE at its own volume raised them by 1, 5 and 19% (up to 0.65 eV), which closed under a fifth of that difference. A second search, twice as hard and from another seed, ended over 0.05 eV a cell above or below the first in 3 of 78 plain overlayers, and in 33 of 76 rebuilt layers. Those 33 differed by a median 3% of the mean reaction energy (0.04 eV), and four by over 10%. On the same structures and one k-point, VASP differed from our DFT code by a mean 0.7% in both 173 reaction energies (0.01 eV) and 100 removal energies (0.03 eV). Lower structures can still have been missed. A rebuilt layer's shift of levels depends on the structure that its search ended in, which all the methods share. In 76 such layers a second search moved it by a mean 22% (0.24 eV) in r²SCAN+rVV10, and by up to 2 eV, with a change of sign. It moved 78 plain overlayers' shifts by a mean 4%, and seven of those by 0.05 to 0.5 eV. ", "doubts": ["Some of these results are doubtful; see the notes after them."], "lowest_structure_in_r²SCAN+rVV10": "Back bonds broken in the cell: 5. Added atoms that lie beneath a neighbour: 0. Atoms other than H, N, O, S and halogens that lie over 1.2 Å from the starting places that they best match: 1 V (up to 5.0 Å; 1 lifted by over 1.5 Å, and at most 2.1). New bonds among the surface's own atoms: 1 V–N.", "reaction_energies_eV (negative is downhill)": [{"reaction": "1/2 Cl₂(g) → Cl(surface)", "mean_from_the_starting_surface": {"r²SCAN+rVV10": -1.92, "RPBE": -1.21, "rev-vdW-DF2": -1.6}, "methods_on_its_sign": "they agree", "mean_from_4_to_6_in_the_cell": {"r²SCAN+rVV10": -1.69, "RPBE": -1.04, "rev-vdW-DF2": -1.65}}, {"reaction": "Cl(g) → Cl(surface)", "mean_from_the_starting_surface": {"r²SCAN+rVV10": -3.23, "RPBE": -2.5, "rev-vdW-DF2": -3.02}, "methods_on_its_sign": "they agree"}, {"reaction": "HCl(g) → Cl(surface) + 1/2 H₂(g)", "mean_from_the_starting_surface": {"r²SCAN+rVV10": -0.96, "RPBE": -0.3, "rev-vdW-DF2": -0.74}, "methods_on_its_sign": "they agree"}], "taking_off_an_atom": {"about": "The energy to take one atom of the surface into the gas, alone or with ligands from within 5 Å. PET-MAD-S ranked up to 12 unlike atoms that have enough within that reach, mostly with only their own and the nearest others, and DFT relaxed what the easiest of those left behind. That had no further search, so each value is an upper bound on its reaction's energy in this cell. A lone atom was taken from a modified site. Bonds and moves are net changes, since a like atom can drop into the hole. Only these products were tried.", "from_this_surface": [{"leaves_as": "VCl(g)", "its_unpaired_electrons_in_r²SCAN+rVV10": 4, "energy_eV": {"r²SCAN+rVV10": 6.13, "RPBE": 4.71, "rev-vdW-DF2": 6.55}, "methods_on_the_sign": "they agree", "bonds_cut": {"V–N": 5}, "its_ligands": "It had 1 of its 1 ligand already.", "atoms_tried": 8, "largest_move_of_the_rest_Å": 0.31, "doubts": ["Some of these results are doubtful; see the notes after them."], "notes_on_the_results": {"doubts": ["It's magnetic in r²SCAN+rVV10 (33.6 μB over all atoms) but hardly or not at all in rev-vdW-DF2, so that may be r²SCAN's known excess of magnetism.", "In r²SCAN+rVV10 the program warned of: unconfirmed state.", "In RPBE the program warned of: unconfirmed state.", "In rev-vdW-DF2 the program warned of: unconfirmed state."]}}, {"leaves_as": "VCl₄(g)", "its_unpaired_electrons_in_r²SCAN+rVV10": 1, "energy_eV": {"r²SCAN+rVV10": 3.26, "RPBE": 0.23, "rev-vdW-DF2": 2.68}, "methods_on_the_sign": "they agree", "bonds_cut": {"V–Cl": 4, "V–N": 1}, "its_ligands": "It had 4 of its 4 ligands already.", "atoms_tried": 8, "largest_move_of_the_rest_Å": 0.56, "doubts": ["Some of these results are doubtful; see the notes after them."], "notes_on_the_results": {"doubts": ["It's magnetic in r²SCAN+rVV10 (34.3 μB over all atoms) but hardly or not at all in rev-vdW-DF2, so that may be r²SCAN's known excess of magnetism.", "In r²SCAN+rVV10 the program warned of: unconfirmed state.", "In RPBE the program warned of: unconfirmed state.", "In rev-vdW-DF2 the program warned of: unconfirmed state."]}}], "from_the_starting_surface": [{"leaves_as": "V(g)", "its_unpaired_electrons_in_r²SCAN+rVV10": 5, "energy_eV": {"r²SCAN+rVV10": 7.63, "RPBE": 6.79, "rev-vdW-DF2": 8.02}, "methods_on_the_sign": "they agree", "bonds_cut": {"V–N": 5}, "atoms_tried": 1, "largest_move_of_the_rest_Å": 0.19, "doubts": ["Some of these results are doubtful; see the notes after them."], "with_the_rest_in_its_lowest_known_form": {"about": "Another calculation reached a lower structure of the remaining atoms, by taking VBr₄ off the surface with added Br (4 in the cell). Getting there from this one may take several hops, which weren't calculated, or only another order of the spins.", "energy_eV": {"r²SCAN+rVV10": 7.47, "RPBE": 6.84, "rev-vdW-DF2": 8.05}, "doubts": ["Some of these results are doubtful; see the notes after them."], "notes_on_the_results": {"doubts": ["It's magnetic in r²SCAN+rVV10 (34.9 μB over all atoms) but hardly or not at all in rev-vdW-DF2, so that may be r²SCAN's known excess of magnetism.", "In r²SCAN+rVV10 the program warned of: unconfirmed state.", "In RPBE the program warned of: unconfirmed state.", "In rev-vdW-DF2 the program warned of: unconfirmed state."]}}, "notes_on_the_results": {"doubts": ["It's magnetic in r²SCAN+rVV10 (34.2 μB over all atoms) but hardly or not at all in rev-vdW-DF2, so that may be r²SCAN's known excess of magnetism.", "In r²SCAN+rVV10 the program warned of: unconfirmed state.", "In RPBE the program warned of: unconfirmed state.", "In rev-vdW-DF2 the program warned of: unconfirmed state."]}}]}, "the_modified_layer": {"about": "All in r²SCAN+rVV10, as means over each group. For the surface's own atoms, two numbers are the values before and after the modification. Bonds are judged by distance. A back bond joins two of the starting surface's atoms, other than H and terminal groups, and counts as broken once it's 25% longer or another atom has gone into it. ICOHP (more negative for a stronger covalent bond, and not a bond energy) and the bond order ICOBI come from our DFT code's own, still provisional projection, and compare only between bonds of the same elements. Bader's charges are left out where their basins are in doubt. Löwdin's depend on the projection, and show only trends.", "added_atoms": [{"atoms": "4 Cl, bonded to 2 V", "height_over_those_Å": 1.44, "Bader_charge_e": -0.56, "Löwdin_charge_e": -0.26, "Cl–V": {"length_Å": 2.357, "range_Å": [2.27, 2.42], "ICOHP_eV": -2.89, "ICOBI": 0.49}}, {"atoms": "2 Cl, bonded to 1 V", "height_over_those_Å": 2.18, "Bader_charge_e": -0.46, "Löwdin_charge_e": -0.24, "Cl–V": {"length_Å": 2.198, "ICOHP_eV": -4.48, "ICOBI": 0.9}}], "lowest_and_highest_added_atom_over_the_starting_top_Å": [2.21, 2.38], "mean_distance_to_the_nearest_like_added_atom_Å": {"Cl": 3.15}, "the_surface's_atoms": [{"atoms": "6 V, bonded to 1 Cl of the added atoms", "rise_Å": 0.18, "Bader_charge_e": [1.7, 1.78], "change_of_Löwdin_charge_e": 0.01, "size_of_the_Hirshfeld_moment_μB": [1.0, 0.99], "back_bonds_an_atom": {"before": 5.0, "kept": 5.0}, "kept_back_bonds": {"to": "N", "length_Å": [2.034, 2.073], "ICOHP_eV": [-3.52, -3.35], "ICOBI": [0.566, 0.52]}}, {"atoms": "1 lifted V, bonded to 4 Cl of the added atoms", "rise_Å": 2.08, "Bader_charge_e": [1.71, 1.72], "change_of_Löwdin_charge_e": -0.03, "size_of_the_Hirshfeld_moment_μB": [0.84, 1.29], "back_bonds_an_atom": {"before": 5.0, "kept": 0.0, "broken": 5.0, "new": {"N": 1.0}}}], "broken_back_bonds_in_the_cell": 5, "the_cell's_net_and_summed_absolute_moments_μB": {"before": [5.45, 36.8], "after": [2.01, 35.9], "note": "19.0 of that last sum lies on the held atoms at the slab's back, and not in the modified layer."}}, "levels_eV": {"work_function_before_and_after": {"r²SCAN+rVV10": [3.64, 5.73], "RPBE": [3.5, 5.27], "rev-vdW-DF2": [4.04, 5.53]}, "its_change": {"r²SCAN+rVV10": 2.09, "RPBE": 1.77, "rev-vdW-DF2": 1.49}}, "other_structures": {"others_that_r²SCAN+rVV10_relaxed_to_within_0.01_to_0.2_eV_a_cell": 1, "some_with_other_sites_or_bonds (which needn't be the next lowest)": [{"r²SCAN+rVV10_energy_above_this_one_eV_a_cell": 0.23, "added_atoms": "3 Cl bonded to 1 V; 3 Cl bonded to 2 V. Broken bonds of the surface's own: 5."}]}, "structure": {"about": "Relaxed in r²SCAN+rVV10, in Cartesian Å, and without its 32 deepest atoms.", "cell": [[8.183, 0.0, 0.0], [0.0, 8.183, 0.0], [0.0, 0.0, 26.0]], "added": ["Cl 8.14 8.02 10.73", "Cl 0.06 4.27 10.72", "Cl 2.31 2.02 10.67", "Cl 5.88 2.11 10.67", "Cl 2.54 6.16 10.56", "Cl 5.67 6.09 10.56"], "others": ["V 0.01 2.05 10.22", "N 0.01 2.05 8.42", "V 2.31 6.24 8.38", "V 5.98 6.02 8.38", "V 8.06 8.03 8.32", "V 8.16 4.30 8.31", "N 6.21 4.11 8.28", "V 2.25 1.97 8.28", "V 5.92 2.19 8.27", "N 8.16 6.14 8.27", "N 2.11 8.15 8.25", "N 6.09 0.01 8.23", "N 4.10 2.02 8.21", "N 2.02 4.10 8.19", "N 4.13 6.17 8.13", "V 4.16 8.18 8.02", "V 2.06 4.07 6.46", "V 0.01 2.05 6.39", "V 6.13 4.10 6.23", "N 2.06 6.12 6.22", "V 1.99 8.17 6.21", "V 6.20 8.18 6.21", "N 0.03 4.09 6.20", "V 4.09 2.17 6.19", "V 8.18 6.13 6.19", "N 6.14 2.05 6.19", "N 2.05 2.06 6.18", "N 8.18 0.01 6.18", "N 6.12 6.14 6.18", "N 4.10 0.00 6.16", "V 4.07 6.01 6.15", "N 4.08 4.09 6.11"]}, "notes_on_the_results": {"doubts": ["It's magnetic in r²SCAN+rVV10 (35.9 μB over all atoms) but hardly or not at all in rev-vdW-DF2, so that may be r²SCAN's known excess of magnetism.", "In r²SCAN+rVV10 the program warned of: unconfirmed state.", "In RPBE the program warned of: unconfirmed state.", "In rev-vdW-DF2 the program warned of: unconfirmed state.", "Of the starting surface: It's magnetic in r²SCAN+rVV10 (36.8 μB over all atoms) but hardly or not at all in rev-vdW-DF2, so that may be r²SCAN's known excess of magnetism.", "Of the starting surface: In r²SCAN+rVV10 the program warned of: unconfirmed state.", "Of the starting surface: In RPBE the program warned of: unconfirmed state.", "Of the starting surface: In rev-vdW-DF2 the program warned of: unconfirmed state."]}, "run_times": ["r²SCAN+rVV10 relaxation of the starting surface in our DFT code, with other functionals' single points (64 atoms): 5,488 s on 16 vCPUs (AMD EPYC).", "r²SCAN+rVV10 relaxations of a gas in our DFT code, with other functionals' single points, 7 runs (1 to 5 atoms): 29 to 2,792 s each on 8 vCPUs (AMD EPYC, AMD EPYC 9755).", "relaxations with the treatment undone, on the learned potential PET-MAD-S (1.6): 37 s on 32 vCPUs (AMD EPYC 9755).", "r²SCAN+rVV10 relaxations of the surfaces that products leave behind, in our DFT code, with other functionals' single points, 2 runs (63 to 65 atoms): 2,286 to 7,418 s each on 32 vCPUs (AMD EPYC, AMD EPYC 9755).", "basin hopping on the learned potentials PET-MAD-XS and PET-MAD-S (1.6), 2 runs (70 atoms): 736 to 816 s each on 16 vCPUs (AMD EPYC, Intel Xeon).", "random changes to structures, with no calculation, 2 runs: 9 s each on 4 vCPUs (AMD EPYC).", "relaxations with a learned potential, and not DFT, 5 runs (70 atoms): 1 to 25 s each on one shared H100.", "r²SCAN+rVV10 relaxations of a coverage's candidates in our DFT code, with other functionals' single points (70 atoms): 9,225 s on 32 vCPUs (AMD EPYC).", "a look for atoms to remove, on the learned potential PET-MAD-S (1.6): 36 s on 32 vCPUs (AMD EPYC 9755)."]}